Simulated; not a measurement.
{"formula": "Na5TaS4Br2", "space_group": "Amm2", "property": "spin–orbit splittings at the band edges", "method": {"name": "r²SCAN with spin–orbit coupling", "program": "dft", "known_error": "In our tests on 11 semiconductors with no atom heavier than tellurium, r²SCAN's split-off energies were typically 5% under the measured ones (in Carrier and Wei, arXiv:cond-mat/0403409), while its gaps are usually too narrow, and its spin splittings have had only one test against measurement (Sakano et al., arXiv:1205.3005)."}, "notes": ["The bands, and so the gap, were made self-consistent with spin–orbit coupling, with no atom moved.", "Coordinates of k are in the reciprocal axes of the conventional cell.", "The remaining notes are on the crystal's structure and ground state.", "The gap in r²SCAN+rVV10 is typically 20 to 30% too narrow, by our tests."], "structure": {"cell": {"a": 8.305, "b": 11.003, "c": 6.88}, "sites": [["Na", "2a", 0, 0, 0], ["Na", "8f", 0.2633, 0.1927, 0.4762], ["Ta", "2b", 0.5, 0, -0.0042], ["S", "4c", 0.2814, 0, 0.1954], ["S", "4e", 0.5, 0.1649, 0.7944], ["Br", "4d", 0, 0.1919, 0.7386]], "relaxed_in": "r²SCAN+rVV10", "starting_structure": "a calculated one from the Alexandria database"}, "values": {"r²SCAN_gap_without_the_coupling_eV": 2.99, "r²SCAN_gap_with_the_coupling_eV": 2.98, "valence_top_at": "zone-boundary point k = (0.5, 1, 0)", "conduction_bottom_at": "near k = (0.08, 1, 0)", "valence_spin_splitting_meV": 0, "valence_spin_splitting_coefficient_α_eV_Å": "under 0.05", "conduction_spin_splitting_meV": 10, "conduction_spin_splitting_coefficient_α_eV_Å": 0.15}, "ground_state": {"method": "r²SCAN+rVV10", "program": "dft", "energy_above_hull_meV_per_atom": 46, "magnetic_order": "none"}, "notes_on_the_results": {"notes": ["Without the coupling, neither edge is a threefold level that lies clear of the other bands, so no split-off energy is given.", "Spins at the valence edge: the band's two branches lie within 1 meV of each other. Near the zone-boundary point k = (0.5, 1, 0) they have no splitting that is linear in k, or one with a coefficient under 0.05 eV Å. The fit gives about 0.019, which is too small to be resolved here.", "Spins at the conduction edge: the band's two branches lie 9.7 meV apart. The edge lies 0.063 Å⁻¹ from the zone-boundary point k = (0, 1, 0), where time reversal makes them meet, and 2.8 meV lower than the band there. Near that point they part by 2αk, with a linear coefficient α of 0.15 eV Å along [0 1 0], 0.08 along [1 0 0], and next to nothing at right angles to both. The edge's offset is partly in a direction with less splitting, and parts the levels only as 0.034 Å⁻¹ would at the largest α. The spins turn the opposite way to k as k goes round the point, in Dresselhaus's pattern. Their component along any one axis makes up at most 77% of their squared length, with each direction of k weighted by its splitting squared. Rashba's pattern makes up 8% of the spins' squared length, with the same weights."]}, "run_times": {"this_property": ["r²SCAN single point, 2 runs (12 atoms): 19 s (36 k-points) and 34 s (144 k-points) on 4 vCPUs (Intel Xeon).", "r²SCAN single point with band energies (12 atoms, 36 k-points, bands at 57 k-points): 20 s on 16 vCPUs (Intel Xeon).", "r²SCAN single point with band energies, 2 runs (12 atoms, 36 k-points): 21 s (bands at 7 k-points) and 25 s (bands at 15 k-points) on 4 vCPUs (Intel Xeon).", "r²SCAN+SOC single point with band energies (12 atoms, 36 k-points, with a search for the band edges over many further k-points): 18 s on 16 vCPUs (AMD EPYC).", "Together these used 17 vCPU-minutes."]}}